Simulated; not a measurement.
{"formula": "Y2Zr3Ge4", "space_group": "P2_1/c", "property": "relaxed structure and formation energy", "method": {"name": "r²SCAN", "program": "dft", "known_error": "On alloys and other crystals with few anions or none in our tests, it missed measured formation enthalpies by 0.05 eV per atom and volumes by 1.5% on average. Its competing phases and elements may have used any of our builds. Put on one zero, their energies agreed within 0.13 meV per atom in nine of ten, but about one magnetic run in fifty ended in another state."}, "notes": ["A learned potential took the relaxation's first steps, and DFT finished it. No distortion of lower symmetry was looked for, except any that an order of spins or orbitals brings, so the crystal may be unstable against one.", "The hull is built from a list of measured and predicted phases of these elements, in the same method. Most of those were relaxed by a learned potential and then loosely by DFT, which in a few left the potential's cell as it was.", "In our tests the cohesive energies of 22 transition metals missed by 0.4 eV per atom on average, and a compound carries its elements' errors in proportion.", "The states at the Fermi level are averaged over about 0.1 eV.", "A label such as Zr1 counts that element's sites, in the structure's order.", "The formation energy is relative to hcp Y (ferromagnetic in r²SCAN, unlike the real metal; the moments lower that metal by about 40 meV per Y atom), ω-Zr (lower in r²SCAN than its usual form) and diamond Ge.", "Our list of phases has no other structure of this formula, so none was compared."], "values": {"formation_energy_eV_per_atom": -0.983, "energy_above_hull_meV_per_atom": 0, "cohesive_energy_eV_per_atom": 5.52, "band_gap_eV": 0.0, "states_at_fermi_level_per_eV_per_atom": 0.61, "unenhanced_sommerfeld_coefficient_mJ_per_K2_per_mol_of_atoms": 1.43, "density_g_per_cm3": 6.53, "volume_Å3_per_atom": 20.95, "magnetic_order": "none", "dimensions_of_bonding": 3, "is_polar": false, "nearest_neighbours_Å": {"Zr–Ge": 2.73, "Y–Ge": 2.91}, "neighbours": {"Y": "7 Ge at 2.91 to 3.22 Å, 4 Zr at 3.47 to 3.60 Å and 3 Y (1 at 3.70 and 2 at 3.79 Å)", "Zr1": "6 Ge (2 at 2.84, 2 at 2.90 and 2 at 2.93 Å), 4 Zr (2 at 3.21 and 2 at 3.24 Å) and 4 Y (2 at 3.47 and 2 at 3.49 Å)", "Zr2": "6 Ge at 2.73 to 2.90 Å, 4 Zr (1 at 3.21, 1 at 3.24 and 2 at 3.78 Å) and 2 Y at 3.50 and 3.60 Å", "Ge1": "5 Zr at 2.73 to 2.90 Å, 1 Ge at 2.74 Å and 3 Y (1 at 2.92, 1 at 3.05 and 1 at 3.22 Å)", "Ge2": "4 Zr at 2.73 to 2.93 Å, 1 Ge at 2.81 Å and 4 Y at 2.91 to 3.21 Å"}, "lowest_mixture_of_other_formulas": [{"formula": "Zr5Ge4", "space_group": "P4_12_12", "share_of_atoms": 0.6, "formation_energy_eV_per_atom": -0.921, "structure_is_from": "the Materials Project"}, {"formula": "Y4Ge3", "space_group": "I-43d", "share_of_atoms": 0.311, "formation_energy_eV_per_atom": -1.013, "structure_is_by_analogy": true}, {"formula": "YGe", "space_group": "Cmcm", "share_of_atoms": 0.089, "formation_energy_eV_per_atom": -0.977, "structure_is_from": "the Materials Project"}], "energy_above_that_mixture_meV_per_atom": -29}, "structure": {"cell": {"a": 7.438, "b": 7.438, "c": 7.228, "beta": 109.41}, "sites": [["Y", "4e", 0.3108, 0.1734, 0.4342], ["Zr", "2a", 0, 0, 0], ["Zr", "4e", 0.2473, 0.6756, 0.2514], ["Ge", "4e", 0.0114, 0.1319, 0.6355], ["Ge", "4e", 0.4165, 0.5346, 0.6448]], "relaxed_in": "r²SCAN", "before_relaxation": {"source": "a calculated one from the Alexandria database", "space_group": "P2_1/c", "cell": {"a": 7.46, "b": 7.454, "c": 7.253, "beta": 109.39}, "sites": [["Y", "4e", 0.3106, 0.1725, 0.4342], ["Zr", "2a", 0, 0, 0], ["Zr", "4e", 0.2477, 0.6761, 0.2516], ["Ge", "4e", 0.012, 0.1318, 0.6358], ["Ge", "4e", 0.417, 0.5344, 0.6441]]}}, "notes_on_the_results": {"notes": ["The relaxed crystal is itself among the listed phases, one from Alexandria.", "No lower state came from starting with parallel or opposed spins. The first, coarse run had moments, which died in the relaxation."]}, "run_times": {"relaxation_and_ground_state": ["The learned potential PET-MAD, first guess at the structure, which DFT may not use (18 atoms): 11 s on 4 vCPUs (Intel Xeon).", "r²SCAN single point, 12 runs: from 13 s (18 atoms, 90 k-points, light settings) to 4.7 min (36 atoms, 60 k-points, spin-polarised, light settings) on 4 vCPUs, summing to 18 min.", "r²SCAN single point, 2 runs (spin-polarised, light settings): 18 s (18 atoms, 96 k-points) and 1.8 min (36 atoms, 63 k-points) on 16 vCPUs (AMD EPYC).", "r²SCAN relaxation, 2 runs (18 atoms, 5×5×5 k-mesh, spin-polarised, 5 steps): 47 to 69 s each on 16 vCPUs (AMD EPYC).", "r²SCAN single point with band energies (18 atoms, 128 k-points, bands at 199 k-points): 37 s on 16 vCPUs (Intel Xeon).", "Together these used 2.4 vCPU-hours."]}}